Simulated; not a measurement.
{"formula": "NaAg2Be2F7", "space_group": "R32", "property": "refractive index and optical absorption", "method": {"name": "r²SCAN by independent particles, moved to HSE06's gap, without excitons, local fields, phonons or spin–orbit coupling", "program": "dft", "known_error": "In our tests on 54 crystals with direct gaps over 1.2 eV, it missed the refractive index measured below the gap by 3% on average, while Abbe numbers were about a quarter too high, and absorption near the edge was often only half the measured."}, "notes": ["The onsets rest on HSE06's gap, which is too narrow in such halides, and leave out excitons, which lower a real edge and so take back part of that error. In our tests on five, that gap lay from 1.5 eV under the measured edge of absorption to 0.3 above it.", "The remaining notes are on the crystal's structure and ground state.", "r²SCAN puts Cu's and Ag's filled d levels too high, so such a compound's gap is typically 1 to 2 eV too narrow, and can close."], "caution": "Some of these results are doubtful; see the notes after them.", "structure": {"cell": {"a": 4.993, "c": 20.612}, "sites": [["Na", "3a", 0, 0, 0], ["Ag", "6c", 0, 0, 0.1771], ["Be", "6c", 0, 0, 0.4224], ["F", "3b", 0, 0, 0.5], ["F", "18f", 0.0152, 0.3077, 0.5922]], "relaxed_in": "r²SCAN", "starting_structure": "a calculated one from the Alexandria database"}, "values": {"refractive_index_at_long_wavelengths": 1.53, "electronic_permittivity": 2.33, "refractive_index_at_589_nm": 1.54, "refractive_index_at_589_nm_by_polarisation": {"across c": 1.55, "along c": 1.52}, "birefringence_at_long_wavelengths": 0.03, "birefringence_at_589_nm": 0.032, "abbe_number": 51, "onset_of_direct_absorption_at_1_per_μm_eV": 4.94, "onset_above_band_gap_eV": 0.68, "onset_of_direct_absorption_at_10_per_μm_eV": 6.23, "direct_absorption_at_589_nm_per_μm": 0, "efficiency_of_an_ideal_solar_cell_0.5_μm_thick_by_direct_absorption_percent": 0.0}, "ground_state": {"method": "r²SCAN", "program": "dft", "energy_above_hull_meV_per_atom": 44, "magnetic_order": "none"}, "notes_on_the_results": {"notes": ["Every transition is moved up by 1.48 eV, which makes the least direct gap 4.41 eV, as in HSE06. The band gap in HSE06 is 4.26 eV, and without phonons nothing is absorbed between the two.", "The transition across r²SCAN's least direct gap, at Γ, is forbidden or nearly so: its Kane energy 2|p|²/m is under 0.01 eV. The first transition at that point whose mean Kane energy is 1 eV or more lies 1.84 eV higher.", "Direct absorption that is under 1 per μm, but can still matter in a thick piece, begins at the least direct gap of 4.41 eV.", "Some polarisation reaches 1 per μm at 4.92 eV, and at 5.05 eV all of them do, a spread of 0.13 eV. By axis, it is first reached at 4.92 eV across c and 5.05 eV along c.", "Up to 11 eV, the mean ε₂, smoothed by 0.1 eV, has peaks of 1.1 at 7.4 eV and 1.7 at 10.8 eV.", "Spin–orbit coupling, which is left out, narrows the band gap by 0.10 eV, and may move the onsets by as much."]}, "run_times": {"this_property": ["HSE06 single point with band energies (12 atoms, 108 k-points, bands at 2 k-points): 51 s on 16 vCPUs (Intel Xeon).", "r²SCAN single point with independent-particle optics (12 atoms, 196 k-points, 84 bands, k·p interpolation between the k-points): 56 s on 4 vCPUs (Intel Xeon).", "r²SCAN single point with independent-particle optics (12 atoms, 196 k-points, 1 k-point for the optics, 19 empty bands): 21 s on 4 vCPUs (Intel Xeon).", "Together these used 19 vCPU-minutes."]}}